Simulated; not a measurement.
{"formula": "Cr2MnRuN", "space_group": "Amm2", "property": "Mössbauer parameters", "of": {"nucleus": "99Ru"}, "method": {"name": "r²SCAN", "program": "dft", "known_error": "In our tests its isomer shifts missed 11 measured ones by 0.06 mm/s on average, of a range of 1.9."}, "notes": ["The parameters are for atoms at rest. Velocities are for the γ ray of 89.4 keV. The coupling is eQVzz, for the excited level's tabulated quadrupole moment Q of +231 mb (Stone, IAEA, INDC(NDS)-0833, 2021).", "The hyperfine field rests on the calculated magnetic order, leaves out its orbital and dipolar parts, which can be as large, and isn't given as a value. In our tests on two oxides, with parallel spins, it was 0.9 and 2.9 times the measured one.", "The isomer shift is against Ru metal, from the density at the nucleus by a straight line that is fitted to the measured shifts of 11 sites. Four of those are complex ions, which we calculated in salts of our own choice. We haven't compared this nucleus's calculated couplings with measured ones.", "The gradients are those of the magnetic state, whose order, uneven filling of the orbitals or slight distortion can give a site a gradient or an asymmetry that the structure's symmetry forbids.", "The gradient at Ru depends on how its open d shell is filled, which spin–orbit coupling, left out here, can change. In our tests on four salts of Fe with nearly degenerate d orbitals, the splittings were mostly 1.6 to 3 times too large.", "The remaining notes are on the crystal's structure and ground state.", "r²SCAN can give a metal moments that are too large, or that the real one lacks, and can choose the wrong order.", "r²SCAN puts the magnetic metals Cr, Fe and Co too low in energy beside many of their compounds, so this crystal's energy above the hull may be too high."], "values": {"sites": {"Ru": {"isomer_shift_mm_per_s": -0.14, "quadrupole_coupling_mm_per_s": 0.12, "Vzz_1e21_V_per_m2": 1.55, "asymmetry": 0.37, "Vzz_axis": "along c (towards a neighbouring Mn)", "contact_hyperfine_field_T": null}}}, "structure": {"cell": {"a": 3.913, "b": 5.494, "c": 5.483}, "sites": [["Cr", "4d", 0, 0.2408, 0], ["Mn", "2b", 0.5, 0, 0.2867], ["Ru", "2b", 0.5, 0, 0.7822], ["N", "2a", 0, 0, 0.2591]], "relaxed_in": "r²SCAN", "starting_structure": "a calculated one from the Alexandria database"}, "ground_state": {"method": "r²SCAN", "program": "dft", "energy_above_hull_meV_per_atom": 213, "magnetic_order": "antiferromagnetic"}, "notes_on_the_results": {"notes": ["At Ru the calculation gives a contact hyperfine field of size 1.3 T.", "By Löwdin's projections, Ru's d orbitals hold 7.44 electrons, and dxy + dx²−y² − (dxz + dyz)/2 − dz² is −0.03, with z along the axis of Vzz. These counts move charge from anions to cations, so they compare only between sites with like neighbours, and to about 0.03 electron. A positive imbalance makes Vzz more positive, but uneven p orbitals, which aren't counted, often outweigh it.", "The remaining notes are on the crystal's structure and ground state.", "The crystal's relaxation began in space group P4/mmm with 5 atoms in the primitive cell, and didn't keep that symmetry.", "Against the structure on which the magnetic orders were first compared, the lowest one's relaxation shifts atoms by up to 0.11 Å."]}, "run_times": {"this_property": ["r²SCAN single point with electric field gradients, 2 runs (10 atoms, spin-polarised): 2.0 min (1,536 k-points) and 4.5 min (3,300 k-points) on 16 vCPUs (AMD EPYC).", "r²SCAN single point (10 atoms, 800 k-points, spin-polarised): 1.8 min on 16 vCPUs (AMD EPYC).", "Together these used 2.2 vCPU-hours."]}}